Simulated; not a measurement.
{"formula": "MnTiS4", "space_group": "P2/m", "property": "Bader charges", "method": {"name": "r²SCAN+rVV10, with Bader's analysis of the density", "program": "our DFT code", "known_error": "In our tests on over 100 crystals, our DFT code's and VASP's mean charges of an element differed by 0.01 e in the median, and by about 0.3 e at most, in perchlorates, where our DFT code's match a calculation with all the electrons."}, "notes": ["Sites are numbered by element in the order of the structure's list, and are given only where an element's atoms differ by 0.05 e or more.", "A Bader charge is not an oxidation state: in a salt it's usually smaller, and in an alloy it also counts how the atoms share the space.", "Our own script averages the atoms' charges, and gives any maximum of the density on a bond between two like atoms of a non-metal or metalloid to those atoms.", "The remaining notes are on the crystal's structure and ground state.", "r²SCAN+rVV10 can choose the wrong magnetic order, or give one to a crystal that really has none."], "caution": "The crystal's structure or ground state is in some doubt; see the notes after the results.", "structure": {"cell": {"a": 5.794, "b": 3.376, "c": 6.183, "beta": 107.85}, "sites": [["Mn", "1a", 0, 0, 0], ["Ti", "1e", 0.5, 0.5, 0], ["S", "2m", 0.2486, 0, 0.7627], ["S", "2n", 0.2314, 0.5, 0.2312]], "relaxed_in": "r²SCAN+rVV10", "starting_structure": "a calculated one from the Alexandria database"}, "values": {"mean_charges_e": {"Mn": 1.33, "Ti": 1.87, "S": -0.8}, "charges_of_unlike_sites_e": {"S1": -0.84, "S2": -0.76}, "mean_basin_volumes_Å3": {"Mn": 8.9, "Ti": 8.6, "S": 24.4}}, "ground_state": {"method": "r²SCAN+rVV10", "program": "our DFT code", "energy_above_hull_meV_per_atom": 32, "magnetic_order": "antiferromagnetic"}, "notes_on_the_results": {"notes": ["The remaining notes are on the crystal's structure and ground state.", "Calculated moments can open a gap as narrow as this crystal's in one that is really a metal, as r²SCAN's do in TaSe₂, though a real gap may also be wider."]}, "run_times": {"this_property": ["Our DFT code, r²SCAN+rVV10 single point with Bader charges (12 atoms, 384 k-points, spin-polarised): 32 s on 16 vCPUs (AMD EPYC)."]}}